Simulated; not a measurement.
{"material": "amorphous Ge₂₂Sb₂₀S₃₉Se₁₉", "nominal_atomic_percent": {"Ge": 22.0, "S": 39.0, "Sb": 20.0, "Se": 19.0}, "how_its_cells_were_made": "A learned potential (a NEP) cooled 6 melts of about 100 atoms (starting temperature 1200 K) at 0.7 K/ps, under 0.3 GPa, and another, PET-MAD, annealed them. VASP, in r²SCAN+rVV10 without spin, then relaxed each glass's atoms and volume at 0 K. The melts were cooled under a load, which was chosen to bring six trial glasses near their measured densities. So fast a quench leaves more disorder than a real glass has, and the composition may really crystallise or unmix.", "cell": "Number 5 of 6. One cell's values scatter about the glass's.", "atoms_in_the_cell": {"Ge": 22, "S": 39, "Sb": 20, "Se": 19}, "structure": {"method": "A learned potential's quench, last relaxed in r²SCAN+rVV10 by our DFT code.", "cubic_cell_side_angstrom": 14.07, "positions_angstrom": {"Ge": [[6.3, 9.63, 14.05], [0.12, 9.71, 10.27], [6.32, 5.97, 13.72], [5.72, 2.46, 12.63], [3.97, 4.97, 13.9], [8.75, 11.41, 4.25], [7.87, 13.25, 9.83], [9.91, 6.39, 0.36], [8.08, 6.26, 8.02], [9.06, 0.62, 12.84], [11.11, 4.49, 8.1], [12.3, 7.12, 0.31], [10.89, 1.46, 9.99], [8.17, 3.24, 1.68], [2.48, 6.35, 5.43], [2.38, 1.41, 8.82], [3.63, 11.71, 0.39], [10.71, 9.3, 3.42], [12.54, 0.44, 13.0], [10.18, 13.04, 7.29], [1.22, 7.15, 12.8], [4.69, 7.1, 7.17]], "S": [[12.67, 9.34, 0.76], [10.71, 0.48, 0.25], [0.66, 1.17, 7.4], [13.14, 6.37, 12.45], [6.01, 8.64, 12.06], [5.79, 11.78, 13.96], [3.95, 2.69, 13.94], [8.56, 2.14, 3.57], [1.65, 8.19, 10.76], [3.49, 11.66, 2.59], [10.06, 1.09, 7.97], [5.33, 0.62, 3.67], [9.7, 11.75, 8.99], [2.95, 13.38, 13.15], [6.31, 1.29, 7.03], [0.18, 9.55, 8.03], [2.53, 6.95, 7.62], [2.67, 10.02, 13.41], [5.18, 8.44, 1.48], [8.52, 12.73, 12.07], [9.31, 2.25, 11.35], [6.74, 4.3, 12.08], [4.69, 5.8, 5.33], [9.15, 4.67, 9.15], [2.48, 5.22, 12.13], [6.77, 11.1, 3.27], [3.51, 3.27, 8.4], [11.04, 3.44, 6.18], [12.13, 13.91, 10.86], [9.27, 9.52, 5.3], [10.43, 11.48, 2.78], [1.68, 1.43, 10.96], [13.71, 1.44, 3.49], [2.9, 3.1, 4.17], [8.51, 9.65, 0.17], [0.76, 11.8, 10.73], [12.23, 3.21, 9.59], [13.53, 6.48, 2.1], [5.46, 1.07, 10.9]], "Sb": [[0.88, 4.22, 5.39], [6.29, 2.56, 4.8], [0.6, 3.57, 11.3], [6.44, 8.68, 3.62], [13.06, 9.11, 4.68], [7.47, 10.35, 7.73], [10.23, 5.13, 4.48], [8.45, 9.05, 11.79], [11.94, 9.92, 7.22], [3.15, 0.67, 4.89], [0.81, 3.47, 2.65], [1.63, 7.77, 1.67], [1.08, 11.6, 3.26], [12.68, 6.41, 5.42], [9.01, 7.4, 2.64], [1.54, 0.24, 2.51], [5.89, 2.77, 8.98], [0.95, 12.75, 7.74], [3.11, 11.54, 11.43], [11.61, 10.98, 13.29]], "Se": [[5.88, 6.12, 8.95], [5.21, 9.33, 6.68], [8.93, 8.32, 8.77], [3.01, 5.59, 1.96], [2.22, 11.76, 5.6], [3.43, 13.37, 8.63], [13.64, 12.55, 13.81], [8.42, 13.25, 5.67], [12.2, 12.39, 6.25], [11.96, 9.67, 11.02], [7.24, 1.33, 0.23], [8.01, 5.93, 5.68], [12.35, 6.51, 8.02], [10.21, 4.0, 0.68], [13.48, 2.59, 13.43], [9.37, 6.61, 12.12], [2.34, 8.37, 4.21], [6.51, 4.8, 2.03], [6.31, 11.28, 9.78]]}}, "density": {"method": "The volume that VASP's r²SCAN+rVV10 gave after the learned potential's quench.", "known_error": "It was about 4% under the measured density in 32 chalcogenide glasses and films.", "g_per_cm3": 4.04}, "thermal_conductivity": {"method": "Calculated by the harmonic theory of Allen and Feldman, in r²SCAN+rVV10 without spin, by our plane-wave PAW DFT code. That relaxed the cell's atoms again at its volume, to 0.003 eV/Å, and found its force constants by perturbation theory, at 300 eV and Γ. They were interpolated to 4×4×4 wavevectors, with the long-ranged forces of the Born charges. A mode's diffusivity sums its couplings to the others by the heat flux, and we gave that sum's delta function a Gaussian's standard deviation of 0.48 meV, which is four spacings of the lower half of the modes. The modes have Bose–Einstein statistics, and the structure is frozen at every temperature. Anharmonicity, the long free paths of sound waves, any electrons' heat and a film's interfaces are left out.", "known_error": "It usually reads low, and it failed its check on changes. For about 35 chalcogenide glasses and films at room temperature, it gave a median of about 0.75 of the measured value, and 0.6 to 1.15 for eight in ten. Most bulk selenides read about 0.7, as did Ge₂Sb₂Te₅, the best-measured film, while one laboratory's films and two Te-rich glasses mostly read high. It followed the changes among bulk Ge–Ga–Se glasses, but among like tellurides it did worse than assuming none. Other temperatures are unchecked, and many such glasses soften or crystallise below 600 K.", "at_300_k_w_per_m_k": 0.17, "along_x_y_and_z_at_300_k_w_per_m_k": [0.164, 0.171, 0.175], "by_temperature_w_per_m_k": {"100 K": 0.146, "150 K": 0.159, "200 K": 0.165, "250 K": 0.168, "300 K": 0.17, "400 K": 0.172, "500 K": 0.173, "600 K": 0.174}}, "dielectric_response": {"method": "Perturbation theory in r²SCAN+rVV10 by our DFT code, on one shifted k-point, with the ions' part from the harmonic modes at Γ. One soft mode can dominate that part in a cell.", "known_error": "These weren't checked against measurements, and defect levels in a quenched cell's gap can inflate them. In 99 chalcogenide cells the electronic constant was a median 6% above that of a method in VASP, and the static one 9%.", "electronic_dielectric_constant": 7.76, "static_dielectric_constant": 14.0, "mean_born_charges_e": {"Ge": 2.5, "S": -1.84, "Sb": 2.34, "Se": -1.6}}, "run_times": ["r²SCAN+rVV10 relaxation, perturbation theory with a field and Allen–Feldman sums in our DFT code (100 atoms): 743 s on 16 vCPUs (AMD EPYC)."]}